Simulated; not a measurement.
{"formula": "Pb2UTeO8", "space_group": "P2_1/c", "property": "elastic stiffness", "method": {"name": "r²SCAN, from the stresses under strains of about 1% with the atoms relaxed, at 0 K", "program": "dft", "known_error": "In our tests of r²SCAN on semiconductors and insulators without moments, the bulk modulus was typically 6% from the measured one (167 crystals), and the shear modulus 4%, mostly too high (57)."}, "notes": ["The constants are the independent ones, in Voigt's notation, with x along a and y in the plane of a and b.", "The first three moduli are a polycrystal's, as Hill's means of Reuss's and Voigt's bounds, and they give the sound speeds and the Debye temperature. The hydrostatic bulk modulus is a single crystal's, in the limit of zero pressure. The minimum conductivity is Cahill's estimate of what vibrations alone would carry in the same solid fully disordered, at high temperature, and isn't the crystal's.", "An elastically stable crystal can still have unstable vibrations.", "The values leave out spin–orbit coupling.", "The remaining notes are on the crystal's structure and ground state.", "Where empty 5f levels set the gap, that in r²SCAN can be far narrower than a hybrid functional's, and we haven't tested it against measurement.", "With spin–orbit coupling a gap in r²SCAN is usually too narrow, so it needn't be nearer the real one than the gap without."], "structure": {"cell": {"a": 5.769, "b": 7.809, "c": 7.965, "beta": 90.81}, "sites": [["Pb", "4e", 0.4951, 0.1657, 0.6856], ["U", "2a", 0, 0, 0], ["Te", "2c", 0, 0, 0.5], ["O", "4e", 0.1097, 0.0274, 0.7317], ["O", "4e", 0.1296, 0.7304, 0.9961], ["O", "4e", 0.2949, 0.0662, 0.0659], ["O", "4e", 0.297, 0.0826, 0.4344]], "relaxed_in": "r²SCAN", "starting_structure": "a measured one from the Crystallography Open Database"}, "values": {"bulk_modulus_GPa": 77.9, "shear_modulus_GPa": 44.1, "young_modulus_GPa": 111, "poisson_ratio": 0.26, "elastically_stable": true, "elastic_constants_GPa": {"C11": 129, "C12": 32.7, "C13": 36.2, "C22": 189, "C23": 33.1, "C33": 201, "C44": 33.4, "C55": 30.8, "C66": 34.8, "C15": -6.5, "C25": -7.2, "C35": -11.5, "C46": 2.5}, "density_g_per_cm3": 8.41, "hydrostatic_bulk_modulus_GPa": 75.5, "bulk_modulus_bounds_GPa": [75.5, 80.3], "shear_modulus_bounds_GPa": [40.7, 47.6], "universal_anisotropy_index": 0.91, "bulk_over_shear_modulus": 1.76, "young_moduli_along_x_y_z_GPa": [118, 177, 185], "linear_compressibilities_along_x_y_z_per_TPa": [5.99, 3.78, 3.48], "longitudinal_sound_speed_km_per_s": 4.03, "transverse_sound_speed_km_per_s": 2.29, "mean_sound_speed_km_per_s": 2.55, "debye_temperature_K": 308, "minimum_lattice_thermal_conductivity_W_per_m_K": 0.79}, "ground_state": {"method": "r²SCAN", "program": "dft", "energy_above_hull_meV_per_atom": 0, "magnetic_order": "none"}, "run_times": {"this_property": ["r²SCAN relaxation in a fixed cell for the elastic constants, 9 runs (24 atoms, 54 k-points): from 7 s (1 step) to 51 s (5 steps) on 16 vCPUs, summing to 5.2 min."]}}